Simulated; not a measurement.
{"formula": "RbCH4", "space_group": "Pnma", "property": "Bader charges", "method": {"name": "r²SCAN+rVV10, with Bader's analysis of the density", "program": "our DFT code", "known_error": "In our tests on over 100 crystals, our DFT code's and VASP's mean charges of an element differed by 0.01 e in the median, and by about 0.3 e at most, in perchlorates, where our DFT code's match a calculation with all the electrons."}, "notes": ["A Bader charge is not an oxidation state: in a salt it's usually smaller, and in an alloy it also counts how the atoms share the space.", "Our own script averages the atoms' charges, and gives any maximum of the density on a bond between two like atoms of a non-metal or metalloid to those atoms.", "Electrons between the atoms, as in an electride, count as an atom's unless the density has a maximum there."], "caution": "The crystal's structure or ground state is in some doubt; see the notes after the results.", "structure": {"cell": {"a": 24.783, "b": 4.806, "c": 4.753}, "sites": [["Rb", "4c", 0.1725, 0.25, -0.3019], ["C", "4c", 0.0301, 0.25, 0.7162], ["H", "4c", 0.0439, 0.25, 0.4984], ["H", "4c", 0.4861, 0.25, 0.7815], ["H", "8d", 0.0448, 0.0643, 0.8235]], "relaxed_in": "r²SCAN+rVV10", "starting_structure": "a calculated one from the Alexandria database"}, "values": {"mean_charges_e": {"Rb": 0.08, "C": -0.09, "H": 0.0}, "mean_basin_volumes_Å3": {"Rb": 84.9, "C": 13.0, "H": 9.7}}, "ground_state": {"method": "r²SCAN+rVV10", "program": "our DFT code", "energy_above_hull_meV_per_atom": 64, "magnetic_order": "none"}, "notes_on_the_results": {"notes": ["The basins leave out 3% of the cell, where the density is under 0.001 electrons per bohr³.", "The remaining notes are on the crystal's structure and ground state.", "The crystal's relaxation moved far from the starting structure."]}, "run_times": {"this_property": ["Our DFT code, r²SCAN+rVV10 single point with Bader charges (24 atoms, 180 k-points): 22 s on 16 vCPUs (Intel Xeon)."]}}